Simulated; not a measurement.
{"formula": "CsAcMnTe3", "space_group": "P2_1/m", "property": "relaxed structure and formation energy", "method": {"name": "r²SCAN+rVV10", "program": "dft", "known_error": "On compounds with a large volume per atom in our tests, it missed measured formation enthalpies by 0.06 eV per atom and volumes by 1.7% on average."}, "notes": ["A learned potential took the relaxation's first steps, and DFT finished it. No distortion of lower symmetry was looked for, except any that an order of spins or orbitals brings, so the crystal may be unstable against one.", "The values with spin–orbit coupling rest on a further run, with no atom moved and the spins started along c. All the others leave it out.", "The hull is built from a list of measured and predicted phases of these elements, in the same method. Most of those were relaxed by a learned potential and then loosely by DFT, which in a few left the potential's cell as it was.", "In our tests the cohesive energies of 22 transition metals missed by 0.4 eV per atom on average, and a compound carries its elements' errors in proportion.", "A label such as Te1 counts that element's sites, in the structure's order.", "Our list of phases has no other structure of this formula, so none was compared.", "Actinium has no stable isotope, so this crystal is radioactive.", "Without a U, the gap in r²SCAN+rVV10 of a compound with moments on an open d shell can be several times too narrow.", "With spin–orbit coupling a gap in r²SCAN+rVV10 is usually too narrow, so it needn't be nearer the real one than the gap without.", "r²SCAN+rVV10 can choose the wrong magnetic order, or give one to a crystal that really has none."], "structure": {"cell": {"a": 10.539, "b": 4.7, "c": 10.764, "beta": 106.52}, "sites": [["Cs", "2e", 0.2014, 0.25, 0.2375], ["Mn", "2e", 0.0771, 0.25, 0.5998], ["Ac", "2e", 0.6716, 0.25, 0.1431], ["Te", "2e", 0.1053, 0.25, 0.8569], ["Te", "2e", 0.5375, 0.25, 0.827], ["Te", "2e", 0.8148, 0.25, 0.4712]], "relaxed_in": "r²SCAN+rVV10", "before_relaxation": {"source": "a calculated one from the Alexandria database", "space_group": "P2_1/m", "cell": {"a": 10.681, "b": 4.767, "c": 11.059, "beta": 107.61}, "sites": [["Cs", "2e", 0.2026, 0.25, 0.2366], ["Mn", "2e", 0.0829, 0.25, 0.6042], ["Ac", "2e", 0.6695, 0.25, 0.1464], ["Te", "2e", 0.1099, 0.25, 0.8534], ["Te", "2e", 0.5387, 0.25, 0.8343], ["Te", "2e", 0.8161, 0.25, 0.4694]]}}, "values": {"formation_energy_eV_per_atom": -1.363, "energy_above_hull_meV_per_atom": 43, "cohesive_energy_eV_per_atom": 3.96, "band_gap_eV": 1.81, "gap_is_direct": false, "least_direct_gap_eV": 2.1, "density_g_per_cm3": 5.18, "volume_Å3_per_atom": 42.6, "magnetic_order": "antiferromagnetic", "kind_of_order_is_decided_in_this_method": true, "net_moment_μB_per_formula_unit": 0.0, "formation_energy_with_spin_orbit_eV_per_atom": -1.356, "band_gap_with_spin_orbit_eV": 1.64, "dimensions_of_bonding": 3, "is_polar": false, "nearest_neighbours_Å": {"Mn–Te": 2.7, "Ac–Te": 3.29, "Cs–Te": 3.83}, "neighbours": {"Cs": "7 Te at 3.83 to 3.96 Å", "Mn": "4 Te (1 at 2.70, 1 at 2.72 and 2 at 2.81 Å) and 2 Mn at 3.29 Å [MnTe₄ tetrahedron, angles 107 to 113°]", "Ac": "6 Te at 3.29 to 3.42 Å [AcTe₆ octahedron, angles 84 to 95°]", "Te1": "1 Mn at 2.70 Å, 2 Ac at 3.32 Å and 3 Cs (2 at 3.89 and 1 at 3.93 Å)", "Te2": "3 Ac (1 at 3.29 and 2 at 3.30 Å) and 2 Cs at 3.83 Å", "Te3": "3 Mn (1 at 2.72 and 2 at 2.81 Å), 1 Ac at 3.42 Å and 2 Cs at 3.96 Å"}, "lowest_mixture_of_other_formulas": [{"formula": "Cs2Mn3Te4", "space_group": "Ibam", "share_of_atoms": 0.5, "formation_energy_eV_per_atom": -0.953, "structure_is_from": "the Materials Project"}, {"formula": "Ac2Te3", "space_group": "Pnma", "share_of_atoms": 0.278, "formation_energy_eV_per_atom": -1.921, "structure_is_by_analogy": true}, {"formula": "CsAcTe2", "space_group": "R-3m", "share_of_atoms": 0.222, "formation_energy_eV_per_atom": -1.78, "structure_is_by_analogy": true}], "energy_above_that_mixture_meV_per_atom": 43}, "notes_on_the_results": {"notes": ["Through its 4 Te, Mn shares edges with 2 Mn and 2 Ac, and corners with 2 Mn (Mn–Te–Mn 113°) and 1 Ac. Through its 6 Te, Ac shares edges with 2 Mn and 4 Ac, and a corner with 1 Mn. That count leaves out Cs.", "The formation energy is relative to bcc Cs, antiferromagnetic δ-Mn (lower in r²SCAN+rVV10 than its usual form), fcc Ac and trigonal Te.", "The band gap is indirect, from Γ to the zone-boundary point k = (0, 0.5, 0). The least direct gap lies at Γ. Here k is in the reciprocal axes of the conventional cell."]}, "run_times": {"relaxation_and_ground_state": ["The learned potential PET-OMat, first guess at the structure, which DFT may not use (12 atoms): 11 s on 4 vCPUs (AMD EPYC).", "r²SCAN+rVV10 single point, 5 runs (12 atoms, spin-polarised): from 74 s (12 k-points, light settings) to 2.0 min (24 k-points) on 4 vCPUs (Intel Xeon), summing to 7.7 min.", "r²SCAN+rVV10 single point, 7 runs (24 atoms, spin-polarised, light settings): from 24 s (8 k-points) to 58 s (6 k-points) on 16 vCPUs (Intel Xeon), summing to 4.9 min.", "r²SCAN+rVV10 relaxation, 4 runs (12 atoms, spin-polarised): from 2.0 min (72 k-points, 2 steps) to 9.5 min (24 k-points, 13 steps) on 16 vCPUs (Intel Xeon), summing to 19 min.", "r²SCAN+rVV10 single point with band energies, 3 runs (12 atoms, spin-polarised): from 54 s (12 k-points, bands at 11 k-points) to 3.1 min (72 k-points, bands at 60 k-points) on 16 vCPUs, summing to 6.0 min.", "r²SCAN+rVV10+SOC single point with band energies, 2 runs (12 atoms, 12 k-points): 10 min (bands at 11 k-points) and 96 min (with a search for the band edges over many further k-points) on 16 vCPUs (Intel Xeon).", "Together these used 37 vCPU-hours."]}}